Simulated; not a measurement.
{"formula": "Cs2Nd2PaSe6", "space_group": "C2/m", "property": "relaxed structure and formation energy", "method": {"name": "r²SCAN+rVV10", "program": "our DFT code", "known_error": "On compounds of Pa to Cm in our tests, with or without rVV10, it missed over 50 measured formation enthalpies by 0.07 to 0.08 eV per atom and 147 volumes by 2.2% on average. Its competing phases and elements may have used any of our builds. Put on one zero, their energies agreed within 0.13 meV per atom in nine of ten, but about one magnetic run in fifty ended in another state."}, "notes": ["A learned potential took the relaxation's first steps, and DFT finished it. No distortion of lower symmetry was looked for, except any that an order of spins or orbitals brings, so the crystal may be unstable against one.", "The values with spin–orbit coupling rest on a further run, with no atom moved and the spins started along c. All the others leave it out. With Pa to Cm we haven't tested the coupling's effect on the formation energy against measurement, and it can differ much between functionals and between programs.", "The hull is built from a list of measured and predicted phases of these elements, in the same method. Most of those were relaxed by a learned potential and then loosely by DFT, which in a few left the potential's cell as it was.", "A label such as Se1 counts that element's sites, in the structure's order.", "The formation energy is relative to bcc Cs, double hcp Nd, tetragonal Pa and trigonal Se.", "Our list of phases has no other structure of this formula, so none was compared.", "Few compounds of Pa have been made, so a missing competing phase is likelier than usual.", "Nd is calculated as trivalent, with its 4f electrons held in the core, so their moment and levels are left out. Its PAW file is pslibrary's, regenerated with an added f projector that was set by agreement with VASP.", "Holding 4f in the core leaves false steps in formation energy from one lanthanide to the next. The energy above the hull mostly cancels these steps. A frozen 4f shell overstates the lanthanides' contraction. In our r²SCAN tests against measured cells, insulators' volumes were typically 2% too large with Pr or Nd and 1 to 2% too small with Dy to Tm, against 0.5% too large with Y, La or Lu.", "A partly filled 5f shell has several states in r²SCAN, and a calculation can end in one that is up to 0.1 eV per atom above the lowest, with another gap and another ranking of the magnetic orders.", "The moments on protactinium are the spins alone, without the orbital moment, which opposes the spin and is usually as large or larger. The real moments on protactinium, and their order, may be quite different, or they may vanish.", "Protactinium has no stable isotope, so this crystal is radioactive.", "In our tests on compounds of Th, Pa and U, spin–orbit coupling's change in the formation energy was up to 0.08 eV per atom more positive in VASP than in our DFT code.", "Its values with spin–orbit coupling are our DFT code's without it, plus the changes that VASP finds in r²SCAN, since our DFT code can't add it with our PAW files that hold 4f electrons in the core.", "r²SCAN+rVV10 can choose the wrong magnetic order, or give one to a crystal that really has none."], "caution": "Some of these results are doubtful; see the notes after them.", "values": {"formation_energy_eV_per_atom": -1.924, "energy_above_hull_meV_per_atom": 7, "band_gap_eV": 0.68, "gap_is_direct": false, "least_direct_gap_eV": 0.7, "density_g_per_cm3": 5.2, "volume_Å3_per_atom": 36.53, "magnetic_order_without_4f_moments": "ferromagnetic", "kind_of_order_is_decided_in_this_method": false, "net_moment_without_4f_moments_μB_per_formula_unit": 1.0, "formation_energy_with_spin_orbit_eV_per_atom": -1.911, "band_gap_with_spin_orbit_eV": 0.59, "dimensions_of_bonding": 3, "is_polar": false, "nearest_neighbours_Å": {"Pa–Se": 2.87, "Nd–Se": 2.96, "Cs–Se": 3.61}, "neighbours": {"Cs": "6 Se (4 at 3.61 and 2 at 3.63 Å)", "Nd": "6 Se (2 at 2.96 and 4 at 2.97 Å) [NdSe₆ octahedron, angles 84 to 94°]", "Pa": "6 Se at 2.87 Å [PaSe₆ octahedron]", "Se1": "1 Pa at 2.87 Å, 2 Nd at 2.96 Å and 2 Cs at 3.61 Å", "Se2": "1 Pa at 2.87 Å, 2 Nd at 2.97 Å and 2 Cs at 3.61 and 3.63 Å"}, "lowest_mixture_of_other_formulas": [{"formula": "CsNdSe2", "space_group": "P6_3/mmc", "share_of_atoms": 0.485, "formation_energy_eV_per_atom": -2.032, "structure_is_by_analogy": true}, {"formula": "Cs2Pa2Se5", "space_group": "Cmce", "share_of_atoms": 0.273, "formation_energy_eV_per_atom": -1.666, "structure_is_from": "Alexandria"}, {"formula": "Nd2PaSe5", "space_group": "Pnma", "share_of_atoms": 0.242, "formation_energy_eV_per_atom": -2.027, "structure_is_by_analogy": true}], "energy_above_that_mixture_meV_per_atom": 7}, "structure": {"cell": {"a": 7.411, "b": 12.801, "c": 8.839, "beta": 106.58}, "sites": [["Cs", "4g", 0, 0.1697, 0], ["Nd", "4h", 0, 0.3336, 0.5], ["Pa", "2c", 0, 0, 0.5], ["Se", "4i", 0.2592, 0, 0.3126], ["Se", "8j", 0.2258, 0.1619, 0.6877]], "relaxed_in": "r²SCAN+rVV10", "before_relaxation": {"source": "a calculated one from the Alexandria database", "space_group": "C2/m", "cell": {"a": 7.473, "b": 12.885, "c": 8.966, "beta": 106.54}, "sites": [["Cs", "4g", 0, 0.1696, 0], ["Nd", "4h", 0, 0.3335, 0.5], ["Pa", "2c", 0, 0, 0.5], ["Se", "4i", 0.2572, 0, 0.3153], ["Se", "8j", 0.224, 0.161, 0.6852]]}}, "notes_on_the_results": {"notes": ["Through its 6 Se, Nd shares edges with 3 Nd and 3 Pa. Through its 6 Se, Pa shares edges with 6 Nd. That count leaves out Cs.", "The magnetic order is undecided, since the lowest states are too close to rank with confidence.", "The band gap is indirect, from Γ to the zone-boundary point k = (0, 1, 0). Both edges of the gap belong to the majority spin. The least direct gap within one spin lies at the zone-boundary point k = (0, 1, 0). r²SCAN puts the filled 5f levels of protactinium too high and the empty ones too low, so the real gap may be much wider than r²SCAN's. Here k is in the reciprocal axes of the conventional cell.", "In VASP's r²SCAN, the gap with spin–orbit coupling is 0.68 eV, against 0.77 eV without it."]}, "run_times": {"relaxation_and_ground_state": ["The learned potential PET-OMat, first guess at the structure, which DFT may not use (11 atoms): 13 s on 4 vCPUs (AMD EPYC).", "Our DFT code, r²SCAN+rVV10 single point, 6 runs (11 atoms): from 13 s (30 k-points, light settings) to 48 s (3×3×3 k-mesh, spin-polarised) on 4 vCPUs (Intel Xeon), summing to 3.1 min.", "Our DFT code, r²SCAN+rVV10 single point, 7 runs (spin-polarised): from 15 s (11 atoms, 42 k-points, light settings) to 23 s (22 atoms, 18 k-points, light settings) on 16 vCPUs (Intel Xeon), summing to 2.4 min.", "Our DFT code, r²SCAN+rVV10 relaxation, 3 runs (spin-polarised): from 26 s (22 atoms, 50 k-points, 2 steps) to 33 s (11 atoms, 48 k-points, 6 steps) on 16 vCPUs, summing to 87 s.", "Our DFT code, r²SCAN+rVV10 single point with band energies, 2 runs (11 atoms, 100 k-points, spin-polarised): 29 s (bands at 16 k-points) and 41 s (bands at 105 k-points) on 16 vCPUs (Intel Xeon)."]}}